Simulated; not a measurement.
{"formula": "CsNaThCl6", "space_group": "P-31c", "property": "refractive index and optical absorption", "method": {"name": "r²SCAN+rVV10 by independent particles, moved to HSE06's gap, without excitons, local fields, phonons or spin–orbit coupling", "program": "dft", "known_error": "In our tests on 54 crystals with direct gaps over 1.2 eV, it missed the refractive index measured below the gap by 3% on average, while Abbe numbers were about a quarter too high, and absorption near the edge was often only half the measured."}, "notes": ["The onsets rest on HSE06's gap, which is too narrow in such halides, and leave out excitons, which lower a real edge and so take back part of that error. In our tests on five, that gap lay from 1.5 eV under the measured edge of absorption to 0.3 above it.", "Coordinates of k are in the reciprocal axes of the conventional cell.", "The remaining notes are on the crystal's structure and ground state.", "The gap of a halide in r²SCAN+rVV10 is typically 25 to 35% too narrow, by our tests."], "caution": "Some of these results are doubtful; see the notes after them.", "values": {"refractive_index_at_long_wavelengths": 1.58, "electronic_permittivity": 2.51, "refractive_index_at_589_nm": 1.6, "birefringence_at_long_wavelengths": 0.001, "birefringence_at_589_nm": 0.002, "abbe_number": 46, "onset_of_direct_absorption_at_1_per_μm_eV": 6.91, "onset_above_band_gap_eV": 0.11, "onset_of_direct_absorption_at_10_per_μm_eV": 6.99, "direct_absorption_at_589_nm_per_μm": 0, "efficiency_of_an_ideal_solar_cell_0.5_μm_thick_by_direct_absorption_percent": 0.0}, "structure": {"cell": {"a": 7.15, "c": 14.808}, "sites": [["Cs", "2b", 0, 0, 0], ["Na", "2c", "1/3", "2/3", 0.25], ["Th", "2d", "2/3", "1/3", 0.25], ["Cl", "12i", 0.0088, 0.3795, 0.645]], "relaxed_in": "r²SCAN+rVV10", "starting_structure": "a calculated one from the Alexandria database"}, "ground_state": {"method": "r²SCAN+rVV10", "program": "dft", "energy_above_hull_meV_per_atom": 58, "magnetic_order": "none"}, "notes_on_the_results": {"notes": ["Every transition is moved up by 1.43 eV, which makes the least direct gap 6.82 eV, as in HSE06. That is also its band gap, to within 0.02 eV.", "The transition across r²SCAN+rVV10's least direct gap, at a point near k = (0.18, 0.18, 0.44), is forbidden or nearly so: its Kane energy 2|p|²/m is under 0.01 eV. The first transition at that point whose mean Kane energy is 1 eV or more lies 1.17 eV higher.", "The polarisations' onsets lie close together: their spread, from where one reaches 1 per μm to where all do, is 0.08 eV.", "Up to 14 eV, the mean ε₂, smoothed by 0.1 eV, has 5 peaks, of which the lowest in energy and the most prominent are 2.1 at 7.3 eV, 4.8 at 8.2 eV, 2.6 at 8.9 eV and 2.9 at 11.3 eV.", "Spin–orbit coupling, which is left out, narrows the least direct gap by 0.08 eV, and may move the onsets by as much."]}, "run_times": {"this_property": ["HSE06 single point with band energies (18 atoms, 12 k-points, bands at 4 k-points): 53 s on 16 vCPUs (Intel Xeon).", "r²SCAN+rVV10 single point with independent-particle optics (18 atoms, 32 k-points, 207 bands, k·p interpolation between the k-points): 2.2 min on 4 vCPUs (Intel Xeon).", "r²SCAN+rVV10 single point with independent-particle optics (18 atoms, 32 k-points, 1 k-point for the optics, 83 empty bands): 60 s on 4 vCPUs (Intel Xeon).", "Together these used 27 vCPU-minutes."]}}